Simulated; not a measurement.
{"formula": "AgMgCl4", "space_group": "P2_1/c", "property": "relaxed structure and formation energy", "method": {"name": "r²SCAN+rVV10", "program": "dft", "known_error": "On layered crystals in our tests, it missed measured formation enthalpies by 0.08 eV per atom and volumes by 1.9% on average. Its competing phases and elements may have used any of our builds. Put on one zero, their energies agreed within 0.13 meV per atom in nine of ten, but about one magnetic run in fifty ended in another state."}, "notes": ["The hull is built from a list of measured and predicted phases of these elements, in the same method. Most of those were relaxed by a learned potential and then loosely by DFT, which in a few left the potential's cell as it was.", "In our tests the cohesive energies of 22 transition metals missed by 0.4 eV per atom on average, and a compound carries its elements' errors in proportion.", "A label such as Cl1 counts that element's sites, in the structure's order.", "The formation energy is relative to fcc Ag, hcp Mg and Cl₂ molecules.", "Our list of phases has no other structure of this formula, so none was compared.", "Its gap is called direct or indirect in the zone of the magnetic cell, which is twice as large as the crystal's primitive cell and folds its bands.", "Without a U, the gap in r²SCAN+rVV10 of a compound with moments on an open d shell can be several times too narrow.", "r²SCAN+rVV10 can choose the wrong magnetic order, or give one to a crystal that really has none."], "structure": {"cell": {"a": 6.329, "b": 3.728, "c": 13.366, "beta": 119.97}, "sites": [["Ag", "2a", 0, 0, 0], ["Mg", "2d", 0.5, 0, 0.5], ["Cl", "4e", 0.0546, 0.0674, 0.3741], ["Cl", "4e", 0.4569, 0.501, 0.6179]], "relaxed_in": "r²SCAN+rVV10", "before_relaxation": {"source": "a calculated one from the Alexandria database", "space_group": "P2_1/c", "cell": {"a": 6.427, "b": 3.806, "c": 14.371, "beta": 116.4}, "sites": [["Ag", "2a", 0, 0, 0], ["Mg", "2d", 0.5, 0, 0.5], ["Cl", "4e", 0.0781, 0.0728, 0.3861], ["Cl", "4e", 0.4379, 0.5039, 0.606]]}}, "values": {"formation_energy_eV_per_atom": -1.375, "energy_above_hull_meV_per_atom": 27, "cohesive_energy_eV_per_atom": 3.08, "band_gap_eV": 0.51, "gap_is_direct": false, "least_direct_gap_eV": 0.58, "density_g_per_cm3": 3.33, "volume_Å3_per_atom": 22.76, "magnetic_order": "antiferromagnetic", "kind_of_order_is_decided_in_this_method": true, "net_moment_μB_per_formula_unit": 0.0, "dimensions_of_bonding": 2, "is_polar": false, "nearest_neighbours_Å": {"Mg–Cl": 2.47, "Ag–Cl": 2.48}, "neighbours": {"Ag": "6 Cl (2 at 2.48, 2 at 2.51 and 2 at 2.83 Å) [AgCl₆ octahedron, uneven bonds, angles 85 to 95°]", "Mg": "6 Cl (2 at 2.47 and 4 at 2.54 Å) [MgCl₆ octahedron, angles 85 to 95°]", "Cl1": "1 Mg at 2.47 Å and 2 Ag at 2.48 and 2.83 Å", "Cl2": "1 Ag at 2.51 Å and 2 Mg at 2.54 Å"}, "shortest_distances_of_other_pairs_Å": {"Ag–Mg": 3.67, "Ag–Ag": 3.73, "Mg–Mg": 3.73}, "lowest_mixture_of_other_formulas": [{"formula": "MgCl2", "space_group": "R-3m", "share_of_atoms": 0.5, "formation_energy_eV_per_atom": -2.229, "structure_is_from": "the Materials Project"}, {"formula": "Ag3Cl5", "space_group": "C2/m", "share_of_atoms": 0.444, "formation_energy_eV_per_atom": -0.621, "structure_is_by_analogy": true}, {"formula": "Cl2", "space_group": "Cmce", "share_of_atoms": 0.056, "formation_energy_eV_per_atom": -0.207, "structure_is_from": "the Materials Project"}], "energy_above_that_mixture_meV_per_atom": 27}, "notes_on_the_results": {"notes": ["DFT reaches this structure both by itself and after a learned potential has taken the relaxation's first steps. No distortion of lower symmetry was looked for, except any that an order of spins or orbitals brings, so the crystal may be unstable against one.", "Through its 6 Cl, Ag shares edges with 2 Ag and 4 Mg. Through its 6 Cl, Mg shares edges with 4 Ag and 2 Mg.", "The strongest bonds, judged by their lengths, form layers, and the shortest contact between those is Cl–Cl at 3.56 Å."]}, "run_times": {"relaxation_and_ground_state": ["The learned potential PET-MAD, first guess at the structure, which DFT may not use (12 atoms): 19 s on 4 vCPUs (AMD EPYC).", "r²SCAN+rVV10 single point, 3 runs (12 atoms): from 10 s (72 k-points, light settings) to 18 s (30 k-points, spin-polarised) on 4 vCPUs (Intel Xeon), summing to 45 s.", "r²SCAN+rVV10 single point, 19 runs (spin-polarised): from 5 s (12 atoms, 80 k-points, light settings) to 23 s (12 atoms, 192 k-points) on 16 vCPUs, summing to 3.7 min.", "r²SCAN+rVV10 relaxation, 6 runs (spin-polarised): from 5 s (12 atoms, 36 k-points, 2 steps) to 46 s (24 atoms, 84 k-points, 5 steps) on 16 vCPUs (Intel Xeon), summing to 1.9 min.", "r²SCAN+rVV10 single point with band energies, 3 runs (24 atoms, 84 k-points, spin-polarised): from 10 s (bands at 8 k-points) to 58 s (bands at 101 k-points) on 16 vCPUs, summing to 1.8 min.", "Together these used 2.0 vCPU-hours."]}}